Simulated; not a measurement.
{"material": "amorphous C₆₁Si₃₉ at 2.719 g/cm³", "nominal_atomic_percent": {"C": 61.0, "Si": 39.0}, "how_its_cells_were_made": "Learned potentials (NEPs) cooled 6 melts of about 100 atoms (starting temperature 3500 to 4300 K) at 7.6 to 36 K/ps, at the stated density. Of several coolings of each, the amorphous one of lowest energy was annealed by the learned potential PET-MAD. The amorphous ones were 2 from NEP89 and 4 from the NEP fitted to PBEsol. VASP, in r²SCAN+rVV10 without spin, then relaxed each glass's atoms at 0 K. Springs hindered gas molecules from forming while it was hot. The density is an input. So fast a quench leaves far more dangling bonds than a real film has, and the composition may really crystallise or unmix.", "cell": "Number 5 of 6. One cell's values scatter about the glass's.", "atoms_in_the_cell": {"C": 61, "Si": 39}, "structure": {"method": "A learned potential's quench, last relaxed in r²SCAN+rVV10 by our DFT code.", "cubic_cell_side_angstrom": 10.374, "positions_angstrom": {"C": [[1.67, 2.97, 4.83], [2.51, 3.97, 7.11], [0.62, 6.15, 1.06], [4.43, 1.16, 4.33], [1.84, 6.69, 6.69], [2.44, 0.19, 2.33], [8.69, 8.8, 3.1], [4.94, 2.41, 1.91], [9.78, 1.37, 5.62], [9.96, 3.36, 8.5], [7.16, 6.51, 7.73], [0.49, 5.44, 2.41], [3.75, 0.72, 9.8], [4.92, 2.01, 5.42], [0.87, 7.64, 1.35], [2.37, 3.17, 3.42], [9.6, 2.88, 3.13], [3.15, 2.58, 7.47], [9.66, 0.02, 8.32], [7.09, 1.06, 7.97], [2.0, 9.73, 5.14], [2.17, 3.79, 10.05], [5.99, 7.18, 7.96], [6.43, 10.06, 8.65], [9.9, 7.21, 8.16], [5.36, 9.03, 3.71], [0.95, 6.36, 8.01], [7.66, 5.37, 8.55], [1.91, 6.69, 0.54], [2.02, 1.41, 7.5], [5.11, 6.82, 9.04], [4.61, 5.32, 5.64], [5.49, 3.13, 9.37], [6.73, 0.65, 1.07], [9.69, 5.62, 0.55], [4.49, 2.35, 6.69], [5.1, 5.36, 1.01], [3.6, 4.63, 4.89], [5.16, 8.81, 2.41], [7.18, 3.57, 6.43], [7.34, 0.99, 4.05], [6.64, 4.07, 3.67], [3.52, 4.19, 3.58], [10.36, 8.73, 0.54], [7.52, 7.41, 0.27], [0.95, 3.04, 0.56], [1.95, 8.91, 8.46], [0.78, 1.49, 0.16], [2.28, 4.16, 5.6], [9.64, 4.97, 5.71], [8.63, 6.12, 5.18], [5.08, 8.67, 1.1], [3.82, 6.23, 8.86], [9.85, 9.99, 3.05], [1.12, 7.72, 2.83], [7.73, 3.58, 0.7], [9.26, 5.56, 2.13], [4.15, 9.38, 6.76], [0.88, 6.46, 3.5], [7.61, 9.05, 6.14], [8.13, 0.09, 0.7]], "Si": [[6.26, 2.37, 0.57], [1.31, 9.54, 3.41], [3.31, 5.36, 0.25], [0.13, 8.85, 8.93], [8.71, 6.53, 9.6], [3.95, 9.87, 4.95], [6.49, 4.62, 9.96], [1.36, 1.16, 5.74], [8.48, 7.35, 6.67], [5.07, 4.16, 2.55], [2.2, 7.2, 9.14], [8.7, 4.21, 7.34], [7.24, 9.43, 4.3], [5.95, 8.94, 7.28], [1.2, 4.41, 8.39], [9.56, 3.79, 10.33], [8.08, 0.19, 9.26], [3.67, 2.65, 9.32], [5.92, 1.05, 2.8], [3.4, 1.68, 2.9], [8.19, 4.01, 2.5], [9.17, 1.16, 3.82], [10.0, 0.19, 1.17], [8.56, 0.33, 6.78], [8.44, 8.63, 1.16], [10.09, 3.2, 4.93], [6.67, 2.54, 4.93], [1.06, 5.69, 5.35], [3.07, 10.35, 8.17], [3.5, 5.61, 7.1], [2.35, 0.58, 0.63], [5.77, 7.06, 0.43], [6.07, 2.61, 7.66], [5.4, 10.19, 10.29], [6.53, 5.07, 5.3], [0.39, 1.56, 8.63], [0.86, 3.54, 2.36], [9.14, 6.94, 3.49], [2.36, 8.5, 6.6]]}}, "density": {"method": "It's an input.", "g_per_cm3": 2.72}, "pressure": {"method": "The static pressure at that density, in r²SCAN+rVV10 by our DFT code.", "known_error": "It was within 1.5 GPa of VASP's in 19 films. It depends on the quench, and isn't a prediction of a deposited film's stress.", "gpa": -9.4}, "thermal_conductivity": {"method": "Calculated by the harmonic theory of Allen and Feldman, in r²SCAN+rVV10 without spin, by our plane-wave PAW DFT code. That relaxed the cell's atoms again at its volume, to 0.003 eV/Å, and found its force constants by perturbation theory, at 500 eV and the k-point (¼, ¼, ¼). They were interpolated to 4×4×4 wavevectors. The long-ranged forces of the Born charges are left out in this cell, where the filled and empty levels at that k-point, which may be a defect's, lie within 0.5 eV, and the levels there are smeared by 0.05 eV. A mode's diffusivity sums its couplings to the others by the heat flux, and we gave that sum's delta function a Gaussian's standard deviation of 1.8 meV, which is four spacings of the lower half of the modes. The modes have Bose–Einstein statistics, and the structure is frozen at every temperature. Anharmonicity, the long free paths of sound waves, any electrons' heat and a film's interfaces are left out.", "known_error": "It failed its check, and can read far too low. For 17 films of silicon nitride, silicon and carbon at room temperature, it gave a median 0.7 of the measured value, and 0.4 to 1.0 for eight in ten. It told them apart no better than one constant does. Hydrogenated silicon came out at a third of the measured value, and a bulk diamond-like carbon at under a tenth. Three carbon films read 0.8 to 1.5 at room temperature, and 0.4 to 0.9 at 100 K.", "cautions": ["Some of these results are doubtful; see the notes after them."], "at_300_k_w_per_m_k": 1.32, "along_x_y_and_z_at_300_k_w_per_m_k": [1.28, 1.18, 1.51], "by_temperature_w_per_m_k": {"100 K": 0.519, "150 K": 0.835, "200 K": 1.06, "250 K": 1.22, "300 K": 1.32, "400 K": 1.45, "500 K": 1.53, "600 K": 1.57}, "notes_on_the_results": {"cautions": ["In this cell, halving or doubling the Gaussian changes the value at 300 K by 14%.", "In this cell, halving or doubling the Gaussian changes the value at 100 K by 29%."]}}, "run_times": ["r²SCAN+rVV10 relaxation, perturbation theory and Allen–Feldman sums in our DFT code (100 atoms): 411 s on 16 vCPUs (AMD EPYC)."]}